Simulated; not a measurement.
{"property": "XPS core-level shifts at a defect", "host": "wurtzite AlN", "formula": "AlN", "space_group": "P6_3mc", "defect": "Y on a site of Al next to an interstitial N", "symbol": "Y_Al–N_i(+3)", "charge": 3, "series": ["Core-level shifts of Y in wurtzite AlN", "Core-level shifts of the host's atoms around a guest on a site of Al next to an interstitial N in wurtzite AlN"], "method": "Every value is calculated by DFT, and not measured, in the plane-wave PAW program VASP 6.6.1. The cell has 160 sites, on a lattice from r²SCAN in our DFT code, with one mean-value k-point, a cutoff of 410 eV and the PAW files Al_GW, N and Y_sv. The start is the lowest state of this charge in an earlier search of many sites, shapes and spins, in r²SCAN and HSE06. Its relaxation is in the meta-GGA r²SCAN, as a closed shell. That state's bonds, charges and core levels are used to choose at most three atoms, within 5.5 Å of the defect. On that structure, r²SCAN, the screened hybrid HSE06 and the GGA PBEsol give each one's binding energy as the difference of two total energies (ΔSCF), without and with a whole core hole. Its electron leaves the cell, the valence electrons relax, and the atoms and the other core electrons are held. The hole has no spin, and there is no spin–orbit coupling. Such an energy holds a constant of the PAW file, so only its shift is given, from a reference in the same supercell. Our own code aligns each cell with the perfect one by its far atoms' core levels, and takes out the potential of a charged defect's images, as Kumagai and Oba's point charges (Phys. Rev. B 89, 195205) in the crystal's calculated static permittivity. Bader charges are from critic2, with the smooth valence density summed in the whole density's basins, so they can differ from all-electron ones. The warm-ups start from neutral atoms' density, which in a charged cell draws a harmless warning from VASP's mixer (BRMIX).", "definitions": "A positive shift is to a higher binding energy. It's that between two peaks of one sample, with one Fermi level, in the limit of few defects. A defect that moves the Fermi level also moves all the peaks together, which isn't counted. A charged defect's own potential is counted, with no screening by free carriers or by a nearby defect of the other sign. The initial-state part is from the Kohn–Sham core level in the ground state, and the screening part is the rest, which is negative where the electrons screen the hole better than at the reference. The final state is the one that an SCF with a closed shell reached, and there are no satellites, widths or intensities. Few atoms lie beside a dilute defect, so a shift doesn't show that its peak could be seen. A small v is a vacancy.", "lab_check": "This method missed its lab check, whose mark was a mean miss of 25%. On 36 shifts of a host's atom with one or two known bonds changed, r²SCAN's mean miss was 0.63 eV, or 56% of the measured shifts' mean size (59% in HSE06 and 52% in PBEsol). Of the 34 that were measured at 0.3 eV or more, it gave 33 the right sign and 1 almost no shift, but it gave the smaller shift of Si–H in silicon the wrong sign. All are lines of O, C, Si, Ge or As, so no metal's line was checked, and none was measured at a lone defect in a bulk crystal. They are of the same bond at a surface, at an interface or in a film, where its strain, screening and charge differ. Our shift was too large in 13 of the 14 where our defect was charged (mostly O–H), and too small in 15 of the 22 where it was neutral. On 6 shifts between two forms of a guest, mostly in heavily doped or implanted samples, r²SCAN's mean miss was 2.55 eV (89%), with every sign right. Most of that miss is from two shifts in SiO₂ between forms of opposite charge, which it made about 2.5 times too large.", "known_error": "In our tests in r²SCAN, a cell about twice as large moved 35 shifts at 16 charged defects by a mean 0.02 eV (1.5% of their mean size) and at most 0.08, and 12 shifts at 6 neutral ones by a mean 0.04 eV (6%) and at most 0.15, at a deep defect in silicon. A cutoff of 600 eV with harder PAW files for the light elements moved 20 shifts by a mean 0.01 eV (0.7%). Like atoms' core levels in the perfect cells differ by up to 0.04 eV, and mostly by under 0.01, so a shift of under 0.1 eV means little. Searching 61 defects again, with three times the random moves, found a lower state at 7 of their 183 stable charges (4%).", "notes": ["In r²SCAN the core levels of the atoms far from Y_Al–N_i(+3) scatter by 0.22 eV, so its alignment is less sure, and any error in that moves all its shifts alike.", "In our tests on a few gas molecules, the frozen core of this PAW file for Al put two Al 2p shifts a mean 0.15 eV (12%) off all-electron ΔSCF's in PySCF."], "lines": [{"line": "Y 3d", "atom": "Y2", "which": "the defect's own Y", "neighbours_in_r²SCAN": "6 N at 2.14 to 3.05 Å", "Bader_charge_in_r²SCAN_e": 1.97, "against": "the line of Y_Al(0) in the same crystal", "shift_eV": {"r²SCAN": 1.93, "HSE06": 1.98, "PBEsol": 1.86}, "agreement_between_methods": "The three methods agree on the sign. They span 0.12 eV, or 6% of their mean size.", "parts_in_r²SCAN_eV": {"initial_state": 2.02, "screening": -0.09}, "alignment_and_images_included_in_r²SCAN_eV": 1.18, "reference_sites_in_r²SCAN": [{"neighbours": "5 N at 2.16 to 2.92 Å", "Bader_charge_e": 1.95}]}, {"line": "N 1s", "atom": "N1", "which": "part of the defect itself, on no site of N's own or sharing one", "neighbours_in_r²SCAN": "2 N at 1.26 to 1.41 Å, 1 Al at 1.88 Å and 1 Y at 2.74 Å", "Bader_charge_in_r²SCAN_e": -0.41, "against": "the line of N in the perfect crystal", "no_value": {"r²SCAN": "With the core hole, the far atoms feel about half of the usual charge or less, by a rough test of ours. So unless a filled defect level is only polarised, the valence band may have given the defect much of an electron, leaving a hole spread over the cell, whose energy this cell can't give."}}, {"line": "Al 2p", "atom": "Al9", "which": "the Al whose bonds the defect changes most, or one of several such, which is on or near a site of its own, 2.3 Å from the nearest part of the defect", "neighbours_in_r²SCAN": "6 N at 1.82 to 2.33 Å and 1 Al at 2.63 Å", "Bader_charge_in_r²SCAN_e": 2.41, "against": "the line of Al in the perfect crystal", "shift_eV": {"r²SCAN": 1.98, "HSE06": 2.04, "PBEsol": 1.87}, "agreement_between_methods": "The three methods agree on the sign. They span 0.17 eV, or 9% of their mean size.", "parts_in_r²SCAN_eV": {"initial_state": 2.06, "screening": -0.08}, "alignment_and_images_included_in_r²SCAN_eV": 1.18, "reference_sites_in_r²SCAN": [{"neighbours": "4 N at 1.89 to 1.90 Å", "Bader_charge_e": 2.4}]}], "structure_in_r²SCAN": {"shape": "One N lies between the sites, with 2 N at 1.26 to 1.41 Å, 1 Al at 1.88 Å and 1 Y at 2.74 Å. One Y lies on a 4-fold site of Al, with 6 N at 2.14 to 3.05 Å. Those two atoms are 2.74 Å apart. Of the host's other atoms, these have drawn together: N–Al from 3.08 to 2.22 Å and Al–N from 3.08 to 2.21 Å. Of the host's other atoms, these have drawn apart: Al–N from 1.89 to 2.84 Å and Al–N from 1.90 to 3.10 Å.", "largest_force_eV_per_Å": 0.03, "triplet_above_the_closed_shell_at_this_structure_and_k_point_eV": 1.49, "nearest_and_most_shifted_atoms": {"columns": "atom, x, y and z (Å from the defect's middle), Bader charge (e), and initial-state shift (eV; Al 2p, N 1s and Y 3d) from its own site in the perfect crystal, or for one of the defect's own atoms from its reference", "rows": ["N1 0.781 0.957 -0.596 -0.41 +7.10", "Y2 -0.781 -0.957 0.596 +1.97 +2.02", "N3 1.075 -0.267 -0.542 -0.92 +4.32", "N4 0.642 1.498 -1.890 -1.39 +3.90", "Al5 0.660 2.193 0.812 +2.39 +1.71", "N6 -2.592 0.008 -0.006 -2.24 +0.91", "N7 -0.889 -3.005 -0.014 -2.24 +0.80", "N8 -0.895 -1.007 2.767 -2.27 +0.88", "Al9 0.743 -0.324 -2.537 +2.41 +2.06", "N10 2.310 2.711 0.131 -2.33 +1.31", "Al11 2.322 2.644 -1.750 +2.40 +1.69", "N12 -0.985 2.695 0.133 -2.37 +1.30", "Al13 -0.994 2.634 -1.749 +2.40 +1.57", "Al14 2.401 -1.112 0.682 +2.39 +1.68", "N15 -0.942 -1.071 -2.447 -2.37 +1.57", "Al16 -2.497 -0.097 -1.879 +2.40 +1.08", "N17 0.668 -0.160 -4.745 -2.43 +2.24", "Al18 0.662 1.690 -4.983 +2.38 +1.80"]}, "references": {"Y_Al(0)": "One Y lies on a 4-fold site of Al, with 5 N at 2.16 to 2.92 Å."}, "primitive_cell_Å": ["3.1071 0.0000 0.0000", "-1.5536 2.6908 0.0000", "0.0000 0.0000 4.9789"], "supercell_matrix": [[-4, 0, 0], [1, -2, 2], [2, 5, 0]], "nearest_image_Å": 12.4}, "run_times": ["r²SCAN relaxation in VASP, with core levels and a triplet's single point, 2 runs (160 to 161 atoms): 642 to 799 s each on 16 vCPUs (AMD EPYC).", "r²SCAN relaxation of the perfect cell in VASP, with core levels (160 atoms): 205 s on 16 vCPUs (AMD EPYC).", "r²SCAN single point in VASP, and its Bader charges in critic2, 3 runs (160 to 161 atoms): 231 to 273 s each on 16 vCPUs (AMD EPYC).", "r²SCAN single points without a core hole and with each, in VASP, from a semilocal warm-up, 4 runs (160 to 161 atoms): 252 to 1,135 s each on 16 vCPUs (AMD EPYC).", "HSE06 single point without a core hole, in VASP, from a semilocal warm-up, 3 runs (160 to 161 atoms): 615 to 774 s each on 16 vCPUs (AMD EPYC, Intel Xeon).", "HSE06 single point with a core hole, in VASP, from a semilocal warm-up, 5 runs (160 to 161 atoms): 383 to 702 s each on 16 vCPUs (AMD EPYC, Intel Xeon).", "PBEsol single points without a core hole and with each, in VASP, from a semilocal warm-up, 4 runs (160 to 161 atoms): 89 to 576 s each on 16 vCPUs (AMD EPYC, Intel Xeon).", "PBEsol single point without a core hole, in VASP, from a semilocal warm-up (160 atoms): 59 s on 16 vCPUs (Intel Xeon)."]}